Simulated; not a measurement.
{"formula": "Cu2HgSiSe4", "space_group": "Pmn2_1", "property": "point defect", "of": {"defect": "La on Hg's site"}, "method": {"name": "r²SCAN supercell at one k-point, searched from several starting structures in PBEsol, corrected for its size, and set against HSE06's band edges", "program": "VASP 6.6.1, with our DFT code for the band edges and the permittivity, and pydefect 0.10.1 for the correction", "known_error": "Twenty donors' levels were 0.15 eV from measured ones on average, but the seven deeper than 0.1 eV were 0.4 off and the worst 1.4; formation energies were 0.5 eV off for Schottky and Frenkel pairs, nearly all in halides, and a like calculation of neutral oxygen vacancies was 0.8 eV off."}, "notes": ["Charges from +1 to −1 were calculated, in a supercell of 48 atoms whose images lie 9.5 Å apart. There, at one mean-value k-point, away from Γ, VASP relaxed eight defect structures with PBEsol, and then, with r²SCAN, the best at each charge that the defect held. A relaxation stops, often at its first step in the second functional, once it is predicted to gain under 4 meV more in the first or 8 meV in the second, and that gain is counted. One that runs out of steps may have up to 50 meV left. The size correction (after Kumagai and Oba) uses a static permittivity of 11.8 to 17.4 by axis, from our DFT code's perturbation theory with r²SCAN. That functional gives this crystal a direct gap of only 0.30 eV, so the permittivity is a rough one, from a coarse k-mesh that avoids the points of high symmetry.", "Where La has a partly filled d or f shell, its levels are less sure, since r²SCAN misplaces such a shell.", "A DX centre isn't ruled out, since the search has missed that deep state of charge −1 in other such donors. Only the nearest neighbours are listed, so longer bonds may be left out.", "The remaining notes are on the crystal's structure and ground state.", "The ground state's two gaps alone don't show whether spin–orbit coupling has inverted the bands.", "r²SCAN puts Cu's and Ag's filled d levels too high, so such a compound's gap is typically 0.6 to 1.1 eV too narrow, and can close."], "values": {"host_band_gap_eV": 1.05, "stable_charges": [1, 0], "transition_levels": [{"charges": "+1/0", "above_valence_band_eV": 1.04, "below_conduction_band_eV": 0.01, "kind": "shallow donor"}], "formation_energy_with_fermi_level_at_valence_band_top_eV": {"+1": 0.76, "0": 1.8}, "formation_energy_with_fermi_level_in_mid_gap_eV": 1.28, "growth_for_these_energies": {"favours_the_defect": "most", "chemical_potentials_from_elements_at_0_K_eV": {"La": -5.29, "Hg": 0.0}, "in_equilibrium_with": ["elemental Hg", "solid Cu₃SiSe₄ from OQMD", "solid SiSe₂ from the Materials Project", "solid La₃CuSiSe₇ from the Materials Project"]}}, "structure": {"cell": {"a": 8.035, "b": 6.81, "c": 6.589}, "sites": [["Cu", "4b", 0.2517, 0.1738, 0], ["Hg", "2a", 0, 0.6493, 0.002], ["Si", "2a", 0, 0.3214, 0.4939], ["Se", "2a", 0, 0.2886, 0.8426], ["Se", "2a", 0, 0.6492, 0.4066], ["Se", "4b", 0.2268, 0.1574, 0.3642]], "relaxed_in": "r²SCAN", "starting_structure": "a calculated one from the Materials Project"}, "ground_state": {"method": "r²SCAN", "program": "our DFT code", "energy_above_hull_meV_per_atom": 0, "magnetic_order": "none"}, "notes_on_the_results": {"notes": ["Aligned by the mean electrostatic potential, HSE06's valence-band top lies 0.58 eV below r²SCAN's, and its conduction-band bottom 0.16 eV above r²SCAN's, whose gap is 0.31 eV with the supercell's settings. These values leave out spin–orbit coupling, which narrows the ground state's gap by 0.02 eV. Unless it is said below, a deep level stays put while those edges move, so its depth changes by that edge's shift.", "The level (+1/0) is shallow: no deeper state of its electron was found by a search that began in PBEsol, and a hydrogen-like model with a calculated band mass of 0.11 free-electron masses binds it by under 0.01 eV.", "At a charge of +1, it has 4 Se at 2.87 to 3.01 Å, where Hg had 4 Se at 2.67 to 2.72 Å, and lies 0.7 Å off the site."]}, "run_times": {"this_property": ["Our DFT code, HSE06 single point with band energies (16 atoms, 54 k-points, bands at 1 k-point): 3.5 min on 16 vCPUs (AMD EPYC).", "Our DFT code, r²SCAN single point with band energies (16 atoms, 54 k-points, bands at 4 k-points): 27 s on 4 vCPUs (AMD EPYC).", "Our DFT code, r²SCAN DFPT permittivity and Born charges with their ground state (16 atoms, 36 k-points): 6.0 min on 16 vCPUs (AMD EPYC).", "Our DFT code, r²SCAN DFPT Γ-point phonons with their ground state (16 atoms, 36 k-points): 62 min on 16 vCPUs (AMD EPYC).", "pydefect, finite-size charge corrections, 7 runs: 2 to 3 s each on 4 vCPUs, summing to 15 s.", "Its runs, timed or not, include those on the perfect crystal, and any on an element, but not those behind its hull of competing phases."]}}